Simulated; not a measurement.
{"formula": "V2OF5", "space_group": "P1", "property": "magnetic ground state among collinear orders", "method": {"name": "r²SCAN+U (U = 1 eV on V)", "program": "dft", "known_error": "On oxides and halides with a U in our tests, it told rightly whether a magnet has a net moment or is an antiferromagnet in 158 of 184, missed measured ordered moments by 0.3 μB on average, and gave an order to 10 of 11 that really have none. Its competing phases and elements may have used any of our builds. Put on one zero, their energies agreed within 0.13 meV per atom in nine of ten, but about one magnetic run in fifty ended in another state."}, "notes": ["The moments are spins alone, and a site's is that within a sphere whose radius is about 0.4 of its atom's shortest bond.", "A label such as V1 counts that element's sites, in the structure's order.", "In our tests on five chlorides and bromides, the gap in r²SCAN with a U was up to 1.5 eV too narrow. We have tested no fluoride, whose gap may be several eV too narrow."], "caution": "Some of these results are doubtful; see the notes after them.", "structure": {"cell": {"a": 5.113, "b": 5.102, "c": 13.264, "alpha": 90.24, "beta": 90.07, "gamma": 119.56}, "sites": [["V", "1a", 0, 0, 0], ["V", "1a", 0.0187, 0.9918, 0.5085], ["V", "1a", 0.3538, 0.6375, 0.3342], ["V", "1a", 0.3721, 0.6688, 0.8416], ["V", "1a", 0.677, 0.3321, 0.1752], ["V", "1a", 0.6971, 0.3009, 0.6671], ["O", "1a", 0.4256, 0.4245, 0.2589], ["O", "1a", 0.7199, 0.9255, 0.9235], ["O", "1a", 0.7671, 0.0848, 0.5935], ["F", "1a", 0.0059, 0.3859, 0.7645], ["F", "1a", 0.0126, 0.6022, 0.2596], ["F", "1a", 0.0785, 0.3235, 0.4235], ["F", "1a", 0.1113, 0.7332, 0.9291], ["F", "1a", 0.2884, 0.9163, 0.4226], ["F", "1a", 0.3107, 0.3373, 0.9261], ["F", "1a", 0.3576, 0.0699, 0.089], ["F", "1a", 0.3587, 0.2679, 0.5893], ["F", "1a", 0.4113, 0.9915, 0.757], ["F", "1a", 0.6124, 0.585, 0.7524], ["F", "1a", 0.6209, 0.0066, 0.2598], ["F", "1a", 0.6838, 0.7205, 0.4272], ["F", "1a", 0.7625, 0.6758, 0.0936], ["F", "1a", 0.9687, 0.2742, 0.0909], ["F", "1a", 0.967, 0.6696, 0.5956]], "relaxed_in": "r²SCAN+U (U = 1 eV on V)", "starting_structure": "a calculated one from the Materials Project"}, "values": {"magnetic_order": "ferrimagnetic", "kind_of_order_is_decided_in_this_method": false, "net_moment_μB_per_formula_unit": 1.0, "magnetisation_T": 0.12, "site_moments_μB": {"V1": -0.87, "V2": 1.45, "V3": 0.9, "V4": -1.43, "V5": 1.42, "V6": 0.87, "O1": -0.19, "O2": 0.18, "O3": -0.18}, "list_of_orders": [{"order": "the ground state's order (spins opposed in none of the V3–V5 pairs at 3.48 Å, all of the V4–V6 pairs at 3.65 Å, none of the V2–V3 pairs at 3.69 Å, all of the V1–V5 pairs at 3.71 Å and all at 3.78 Å)", "energy_meV_per_magnetic_atom": -1.2}, {"order": "spins opposed in none of the V3–V5 pairs at 3.48 Å, none of the V4–V6 pairs at 3.65 Å, none of the V2–V3 pairs at 3.69 Å, all of the V1–V5 pairs at 3.71 Å and all at 3.78 Å", "energy_meV_per_magnetic_atom": -0.8}, {"order": "spins opposed in none of the V3–V5 pairs at 3.48 Å, all of the V4–V6 pairs at 3.65 Å, none of the V2–V3 pairs at 3.69 Å, none of the V1–V5 pairs at 3.71 Å and none at 3.78 Å", "energy_meV_per_magnetic_atom": -0.4}, {"order": "parallel spins", "energy_meV_per_magnetic_atom": 0}, {"order": "spins opposed in all of the V3–V5 pairs at 3.48 Å, all of the V4–V6 pairs at 3.65 Å, all of the V2–V3 pairs at 3.69 Å, all of the V1–V5 pairs at 3.71 Å and all at 3.78 Å", "energy_meV_per_magnetic_atom": 58}]}, "ground_state": {"method": "r²SCAN+U", "program": "dft", "energy_above_hull_meV_per_atom": 0}, "notes_on_the_results": {"notes": ["By their coarse meshes of k-points, the list's energies can be several meV off.", "The magnetic order is undecided, since the lowest states are too close to rank with confidence. One of them has opposed spins and no net moment, and the values are for another. Spins are parallel out to 3.49 Å, and opposed in all of the V4–V6 pairs at 3.65 Å and in none of the V1–V4 pairs at 3.65 Å. The pairs that O or F bridges at over 140° are V–O–V at 3.49 Å (155°), all parallel; and V–F–V at 3.65 to 3.83 Å (141 to 155°), 2/5 opposed.", "This is the lowest state found from 46 collinear starts. The list's distances and energies, per V, are from rougher runs with fewer k-points, on the structure relaxed from parallel spins. With the full k-points, and relaxed only where that promised a gain, this state lies 1.2 meV per V below parallel spins. Relaxing this order promised next to no gain, so its structure is the one to which the parallel start relaxed. In the rougher runs, an opposed order at 0.0 meV per V has a gap in r²SCAN+U that is 0.08 eV wider than parallel spins'. The list leaves out further states, from 0.0 up.", "The electrons with a U may settle in several states, and this is the lowest that a search found in this cell."]}}